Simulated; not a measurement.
{"material": "amorphous Ta₄₆Ti₃₁Pb₂₃ oxide", "nominal_atomic_percent": {"O": 66.67, "Pb": 7.67, "Ta": 15.33, "Ti": 10.33}, "how_its_cells_were_made": "The learned potential PET-MAD-S 1.6 cooled 6 melts of about 102 atoms (starting temperature 4000 to 4400 K) at 89 to 97 K/ps, with its pressure corrected to DFT's, to 45% of their starting temperature, and then to 300 K in a few ps. VASP, in r²SCAN+rVV10 without spin, then relaxed each glass's atoms and volume at 0 K. Springs kept the hot anions from pairing. So fast a quench leaves more disorder than a real glass has, and the composition may really crystallise or unmix.", "cell": "Number 3 of 6. One cell's values scatter about the glass's.", "atoms_in_the_cell": {"O": 65, "Pb": 8, "Ta": 14, "Ti": 11}, "structure": {"method": "A learned potential's quench, last relaxed in r²SCAN+rVV10 by our DFT code.", "cubic_cell_side_angstrom": 11.181, "positions_angstrom": {"O": [[2.4, 2.22, 0.85], [4.95, 5.71, 4.89], [8.88, 2.43, 10.4], [3.67, 2.67, 7.43], [10.78, 9.53, 0.33], [3.02, 8.95, 3.14], [9.87, 0.05, 4.82], [1.2, 8.77, 6.99], [6.07, 10.89, 10.46], [10.2, 6.09, 6.79], [6.57, 7.0, 6.21], [10.99, 5.11, 4.17], [0.55, 10.34, 3.0], [10.53, 10.88, 7.84], [7.62, 10.48, 6.45], [9.75, 4.42, 8.87], [9.44, 7.32, 1.6], [6.21, 3.74, 5.49], [3.29, 6.12, 0.68], [8.45, 2.12, 8.03], [1.42, 10.76, 9.36], [8.39, 2.44, 3.62], [7.05, 0.19, 3.78], [1.79, 2.9, 9.45], [3.43, 9.27, 10.2], [11.18, 1.3, 10.4], [3.66, 3.85, 2.87], [1.94, 10.86, 0.64], [0.02, 2.22, 3.69], [6.46, 2.5, 10.07], [8.45, 8.11, 8.15], [7.71, 5.37, 7.58], [6.51, 3.99, 2.73], [7.62, 8.57, 10.68], [4.17, 3.82, 9.74], [5.49, 0.76, 7.97], [0.25, 5.42, 0.23], [1.3, 4.49, 7.08], [4.21, 8.47, 5.52], [8.47, 11.08, 9.55], [5.75, 9.16, 8.52], [7.55, 5.05, 10.44], [9.65, 3.52, 5.85], [3.73, 1.03, 9.85], [6.88, 8.8, 4.12], [5.03, 7.31, 2.73], [9.21, 8.52, 5.54], [4.29, 0.05, 2.04], [11.03, 2.34, 7.79], [8.99, 9.75, 2.7], [1.37, 0.31, 5.87], [4.21, 5.34, 7.46], [6.2, 3.6, 7.99], [2.34, 5.78, 9.3], [5.36, 2.26, 1.28], [1.64, 8.04, 1.07], [7.64, 0.87, 1.28], [11.03, 7.64, 3.49], [3.27, 10.41, 7.67], [5.15, 2.07, 3.84], [0.92, 7.88, 9.79], [8.44, 6.24, 4.56], [9.38, 4.5, 2.4], [2.43, 6.24, 3.39], [2.41, 0.97, 3.44]], "Pb": [[7.14, 1.58, 6.34], [5.37, 4.65, 0.38], [3.32, 7.93, 7.65], [3.8, 0.72, 6.0], [9.2, 6.83, 10.37], [1.19, 6.63, 5.24], [10.63, 3.24, 0.68], [6.7, 9.59, 1.65]], "Ta": [[4.52, 10.45, 9.26], [6.86, 1.81, 2.8], [5.92, 5.13, 6.69], [8.29, 10.06, 4.83], [10.52, 8.96, 2.09], [8.63, 7.01, 6.56], [7.9, 3.81, 9.08], [2.73, 4.16, 8.35], [1.65, 6.48, 10.93], [9.69, 6.18, 3.2], [3.73, 2.08, 2.21], [5.47, 7.61, 4.59], [2.57, 10.54, 2.38], [10.01, 1.19, 8.85]], "Ti": [[5.22, 4.08, 3.89], [1.9, 1.35, 10.43], [7.49, 9.41, 9.14], [3.17, 7.24, 2.25], [9.93, 3.43, 4.08], [0.35, 0.54, 4.34], [10.66, 4.12, 7.28], [4.92, 2.32, 8.87], [7.42, 1.04, 10.66], [1.32, 9.45, 10.64], [1.14, 10.42, 7.44]]}}, "density": {"method": "The volume that VASP's r²SCAN+rVV10 gave after the learned potential's quench.", "known_error": "It was 4% from the measured density (root mean square) in 45 oxide glasses and dense films.", "g_per_cm3": 6.84}, "thermal_conductivity": {"method": "Calculated by the harmonic theory of Allen and Feldman, in r²SCAN+rVV10 without spin, by our plane-wave PAW DFT code. That relaxed the cell's atoms again at its volume, to 0.003 eV/Å, and found its force constants by perturbation theory, at 500 eV and Γ. They were interpolated to 4×4×4 wavevectors, with the long-ranged forces of the Born charges. A mode's diffusivity sums its couplings to the others by the heat flux, and we gave that sum's delta function a Gaussian's standard deviation of 1.1 meV, which is four spacings of the lower half of the modes. The modes have Bose–Einstein statistics, and the structure is frozen at every temperature. Anharmonicity, the long free paths of sound waves, any electrons' heat and a film's interfaces are left out.", "known_error": "It usually reads low, and it failed its check on films. For about 55 bulk oxide glasses at room temperature, it gave a median 0.8 of the measured value, and 0.65 to 1.1 for eight in ten. About a quarter of those were measured as diffusivities, which we multiplied by our own heat capacities. For 19 oxide and nitride films the median was 0.8 too, but that range was 0.5 to 1.6, and it predicted the changes between one laboratory's films no better than assuming none. In–Zn and In–Ga–Zn oxides read 0.45 to 0.75, and no oxide of Hf or Zr could be checked. Other temperatures are nearly unchecked, and the cold values can be much lower still, as Si₃N₄'s was at 100 K.", "at_300_k_w_per_m_k": 0.621, "along_x_y_and_z_at_300_k_w_per_m_k": [0.63, 0.665, 0.569], "by_temperature_w_per_m_k": {"100 K": 0.313, "150 K": 0.427, "200 K": 0.512, "250 K": 0.575, "300 K": 0.621, "400 K": 0.681, "500 K": 0.714, "600 K": 0.735}}, "dielectric_response": {"method": "Perturbation theory in r²SCAN+rVV10 by our DFT code, on a shifted 2×2×2 mesh, with the ions' part from the harmonic modes at Γ. One soft mode can dominate that part in a cell.", "known_error": "These weren't themselves checked against measurements. In 356 oxide cells both constants were a median 2% above those of a method in VASP, whose static constant erred by about 25% against measured oxides. That one was 1.6 to 1.8 times too high for five of nine films with much La or Zr, and only 0.4 to 0.6 of the four highest measured constants, those of Nb₂O₅, SrTa₂O₆, LaLuO₃ and a bismuth borate.", "electronic_dielectric_constant": 4.65, "static_dielectric_constant": 25.6, "mean_born_charges_e": {"O": -2.52, "Pb": 3.38, "Ta": 5.9, "Ti": 4.9}}, "run_times": ["r²SCAN+rVV10 relaxation, perturbation theory with a field and Allen–Feldman sums in our DFT code (98 atoms): 625 s on 16 vCPUs (AMD EPYC)."]}